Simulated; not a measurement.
{"formula": "AgAlSe2", "space_group": "R-3m", "property": "effective masses", "method": {"name": "r²SCAN without spin–orbit coupling or phonons, as the bare bands' conductivity masses, averaged over each edge's carriers at 300 K", "program": "The DFT code and BoltzTraP2 26.3.1", "known_error": "In our tests against HSE06 with spin–orbit coupling, r²SCAN's mean masses were 8% off for the electrons of 12 semiconductors and 13% off for the holes of nine, which were mostly too light."}, "notes": ["A carrier's mass is the harmonic mean over directions.", "The distance to the next band is the least at one k-point, among the states within 0.1 eV of the edge.", "Coordinates of k are in the reciprocal axes of the conventional cell.", "The remaining notes are on the crystal's structure and ground state.", "r²SCAN puts Cu's and Ag's filled d levels too high, so such a compound's gap is typically 0.6 to 1.1 eV too narrow, and can close."], "structure": {"cell": {"a": 3.737, "c": 22.996}, "sites": [["Ag", "3a", 0, 0, 0], ["Al", "3b", 0, 0, 0.5], ["Se", "6c", 0, 0, 0.1075]], "relaxed_in": "r²SCAN", "starting_structure": "a calculated one from the Alexandria database"}, "values": {"electron_mass_mₑ": 0.18, "electron_masses_by_direction_mₑ": {"in the ab plane": 0.31, "along c": 0.097}, "electron_density_of_states_mass_mₑ": 0.2, "effective_density_of_conduction_states_at_300_K_per_cm3": 2.3e+18, "conduction_bottom_at": "Γ", "distance_to_the_next_conduction_band_eV": 2.98, "hole_mass_mₑ": 0.56, "hole_masses_by_direction_mₑ": {"in the ab plane": 0.46, "along c": 1.1}, "hole_density_of_states_mass_mₑ": 2.4, "effective_density_of_valence_states_at_300_K_per_cm3": 9.5e+19, "valence_top_at": "near k = (0, 0.14, 0.83)", "distance_to_the_next_valence_band_eV": 0.18}, "ground_state": {"method": "r²SCAN", "program": "dft", "energy_above_hull_meV_per_atom": 104, "magnetic_order": "none"}, "notes_on_the_results": {"notes": ["The remaining notes are on the crystal's structure and ground state.", "The crystal lies 104 meV per atom above another structure of this formula, a measured one (COD 1509160) in space group I-42d."]}, "run_times": {"this_property": ["r²SCAN single point with band energies, 7 runs (4 atoms, 100 k-points): from 4 s (bands at 1 k-point) to 11 s (bands at 276 k-points) on 4 vCPUs (AMD EPYC), summing to 56 s.", "BoltzTraP2, band interpolation and Boltzmann transport (4 atoms, 3 bands, 636 irreducible k-points): 39 s on 4 vCPUs (AMD EPYC).", "Together these used 6.3 vCPU-minutes."]}}